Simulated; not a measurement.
{"formula": "CuHg2BS4", "space_group": "I-4", "property": "Bader charges", "method": {"name": "r²SCAN, with Bader's analysis of the density", "program": "our DFT code", "known_error": "In our tests on over 100 crystals, our DFT code's and VASP's mean charges of an element differed by 0.01 e in the median, and by about 0.3 e at most, in perchlorates, where our DFT code's match a calculation with all the electrons."}, "notes": ["A Bader charge is not an oxidation state: in a salt it's usually smaller, and in an alloy it also counts how the atoms share the space.", "Our own script averages the atoms' charges, and gives any maximum of the density on a bond between two like atoms of a non-metal or metalloid to those atoms.", "The values leave out spin–orbit coupling.", "The remaining notes are on the crystal's structure and ground state.", "The ground state's two gaps alone don't show whether spin–orbit coupling has inverted the bands.", "r²SCAN puts Cu's and Ag's filled d levels too high, so such a compound's gap is typically 0.6 to 1.1 eV too narrow, and can close."], "values": {"mean_charges_e": {"Cu": 0.54, "Hg": 0.58, "B": 1.6, "S": -0.83}, "mean_basin_volumes_Å3": {"Cu": 13.6, "Hg": 23.2, "B": 3.9, "S": 22.5}}, "structure": {"cell": {"a": 5.493, "c": 10.195}, "sites": [["Cu", "2a", 0, 0, 0], ["Hg", "2b", 0, 0, 0.5], ["Hg", "2c", 0, 0.5, 0.25], ["B", "2d", 0, 0.5, 0.75], ["S", "8g", 0.1786, 0.2794, 0.8638]], "relaxed_in": "r²SCAN", "starting_structure": "a calculated one from the Alexandria database"}, "ground_state": {"method": "r²SCAN", "program": "our DFT code", "energy_above_hull_meV_per_atom": 34, "magnetic_order": "none"}, "run_times": {"this_property": ["Our DFT code, r²SCAN single point with Bader charges (8 atoms, 245 k-points): 18 s on 4 vCPUs (AMD EPYC)."]}}